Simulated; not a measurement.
{"formula": "Sc2Pd", "space_group": "Fd-3m", "property": "orbital make-up of the electronic states", "method": {"name": "r²SCAN, with Löwdin's projections of the states", "program": "our DFT code", "known_error": "In our tests on 61 crystals, our DFT code and VASP agreed within 0.05 eV on a centre and 1 point on a share nine times in ten, but another choice of orbitals often changes a share by 10 to 60% of itself, and typically moves a centre by 0.1 eV, or by 0.3 for an early metal's d and 0.7 for a metal's p."}, "notes": ["Our DFT code projects the states on free atoms' orbitals, made orthogonal by Löwdin's method, and our own script averages over energy, so counts and shares are approximate.", "A shell's centre is the mean energy of the middle 80% of its filled states, over all its element's atoms, and its marks are the means around their 10% and 90% points. Its count includes its share of the bonds, so a formally empty shell has one too.", "Energies are from the Fermi level, and states are counted down to −12 eV, or −17 for Sc 3d. A shell may have gaps between its marks, so its centre is a mean and needn't be a level. Weight in a distant band can pull a mark far out, and the centre too.", "Densities of states are of both spins, and are converged to about 5%, except beside narrow peaks and in dips. Those at the Fermi level are averaged over about 0.1 eV, so beside a steep edge they take in its tail.", "The rest of the states lies in shells that aren't named, such as most elements' outer s, or in no orbital, as between the atoms. Most metals' empty p shells aren't projected on, so their neighbours' counts and shares take in part of that weight.", "The d shell of Sc is wide enough to take in part of the neighbours' states, so its weight in the filled states and at the Fermi level can be too high."], "caution": "The crystal's structure or ground state is in some doubt; see the notes after the results.", "values": {"filled_shells": {"Sc 3d": {"electrons_per_atom": 1.8, "centre_eV": -1.49, "lower_mark_eV": -4.0, "upper_mark_eV": -0.2}, "Pd 4d": {"electrons_per_atom": 9.3, "centre_eV": -3.67, "lower_mark_eV": -4.4, "upper_mark_eV": -2.8}}, "states_at_the_fermi_level_per_eV_per_atom": 0.73, "mean_states_per_eV_per_atom_in_ranges_from_the_fermi_level": {"−1.5 to 0 eV": 0.73, "−0.3 to 0 eV": 0.85, "0 to 0.3 eV": 0.92, "0 to 1.5 eV": 1.22}, "shares_at_the_fermi_level_percent": {"Sc 3d": 71, "Pd 4d": 5, "the rest": 25}, "states_at_the_fermi_level_per_eV_per_atom_of_its_element": {"Sc 3d": 0.78, "Pd 4d": 0.1}}, "structure": {"origin_choice": 2, "cell": {"a": 12.447}, "sites": [["Sc", "16c", 0, 0, 0], ["Sc", "48f", 0.441, 0.125, 0.125], ["Pd", "32e", 0.2145, 0.2145, 0.2145]], "relaxed_in": "r²SCAN", "starting_structure": "a calculated one from the Materials Project"}, "ground_state": {"method": "r²SCAN", "program": "our DFT code", "energy_above_hull_meV_per_atom": 0, "magnetic_order": "none"}, "notes_on_the_results": {"notes": ["Within 1.5 eV of the Fermi level the density of states, per eV and atom and averaged over about 0.1 eV, is highest (2.53) at +1.10 eV. It stays above half of that from +0.93 to +1.28 eV. Within 1.5 eV of the Fermi level it is lowest (0.47) at −0.55 eV.", "The remaining notes are on the crystal's structure and ground state.", "Learned potentials relaxed some other structures of this formula and put them higher, and DFT didn't calculate them, so one may still be lower."]}, "run_times": {"this_property": ["Our DFT code, r²SCAN single point with density of states (24 atoms, 5×5×5 k-mesh, 9×9×9 k-mesh for the density of states): 37 s on 16 vCPUs (AMD EPYC)."]}}